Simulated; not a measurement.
{"step": "SiH4* → SiH3* + H*", "covered_by": "Cl*, 9 in the cell, or 7.8 a nm²", "face": "NiSi₂(111)", "about": "Part of a network of reactions for the thermal atomic layer deposition of NiSi2 on itself. The slab was cut from the crystal at rev-vdW-DF2's lattice (a = 5.437 Å), and is 10.9 Å thick, with its lowest 50% of atoms held and Si outermost. In rev-vdW-DF2 it had the lowest surface energy of 18 endings of 9 low-index faces that aren't polar, each in its smallest cell, at chemical potentials midway between those of the film's equilibria with its two neighbouring solids. In rev-vdW-DF2's tests of this slab with Cl, CO and an adatom, a finer k-mesh than the energies' moved an energy of adsorption by up to 0.02 eV (2.5%), a wider cell (where the site was the same) by 0.009 eV (1.1%), and more held layers by 0.01 eV (1.2%), where the percentages are of those energies' mean size.", "method": "Plane-wave PAW DFT in our DFT code. rev-vdW-DF2 made the structures and vibrations, from starts that learned potentials proposed, and r²SCAN+rVV10, optB88-vdW and RPBE are single points on those structures. optB88-vdW is close kin to rev-vdW-DF2, so their agreement shows little. RPBE has no dispersion, so it binds large fragments too weakly, to the slab and to each other. A star marks what is adsorbed. Energies are electronic, with no zero-point energy unless they say so. PET-MAD ran with D3 dispersion. The slab is Ni36Si72, with its lowest 54 atoms held, in a cell of 1.15 nm² by 30 Å, with a dipole correction. Its k-mesh is 2×2 shifted for structures and 3×3 shifted for energies, which are extrapolated from a Gaussian smearing of 0.2 eV. Each energy had a search for lower electronic states. rev-vdW-DF2's also tested for a magnet, and the other methods have spin only where it found one. In a bond or a structure the slab's atoms are marked (s) and the layer's (l), and z is from the slab's highest atom under the layer alone. Atoms count as bonded within 1.22 times the sum of their covalent radii plus 0.1 Å, and hollows of different stacking aren't told apart. Wavenumbers are with the slab held still, so by the reduced mass the stretch of a bond to one of its atoms is too low, by up to about half where that atom is much the lighter. The layer is held still too, so the stretch of a heavy atom's bond to one of its light atoms can be several times too low. The layer's copies are spectators, and whatever the equation names is added to them. Every structure has that same count, which stay whole on the slab but are arranged anew, and its energy is taken against the layer alone, as its own search arranged it, which needn't be the lowest way. What is added can squeeze the spectators into the rest of a small cell, which can cost more than on a wide face at this coverage. Only a metal atom that is added, bare or in a complex, may bond to spectators, and not if one of its ligands is their like. Any other bond to one counts as another species, and so as another step. Whether such a layer would form, or last at a process's temperature, isn't tested here. Each reactant and product is at its lowest found, in a cell of its own with the whole layer. But SiH4* was sought by landing the free molecule, so a lower form may lie behind a barrier. A path may pass through such a form, and the values still count from the given one.", "the_layer_alone_in_rev-vdW-DF2": {"copies_by_their_bonds": {"Cl to 1 Si": 9}}, "search": "The learned potential PET-MAD began 18 scans and 40 guesses with the bonds half made, tried tops in 112 further arrangements of the spectators, and refined the lowest. DFT tried 3 of its lowest paths, and a lower one may exist. Moves between sites, of the spectators too, are taken to be faster than the step.", "known_errors": ["Against 15 barriers of small molecules on Ru, Rh, Ir and NiAl, derived from measurements (three are those of functionals that match molecular beams, one of them RPBE), the mean absolute error was 0.41 eV (46% of the mean size) in rev-vdW-DF2, 0.50 (55%) in r²SCAN+rVV10, 0.35 (39%) in optB88-vdW and 0.16 (18%) in RPBE. On average rev-vdW-DF2 put the 7 from the gas 0.56 eV (77%) too low, the 5 splittings on the surface 0.29 eV (31%) too low and the 3 recombinations 0.28 eV (22%) too high. In rev-vdW-DF2, 29 differences between them of over 0.2 eV (0.87 on average) were 58% off, and 86% had the right sign. So rev-vdW-DF2 missed our pass mark (0.2 eV and 25%, with differences under 50% off and 85% right in sign). RPBE met it. Trends between faces are barely tested. No measured case had a halogen, a precursor or a large ligand, or was on Mo or a silicide.", "That check is of clean faces. Among spectators only two values were checked, water's binding among O on Ru and CO's barrier to burning among O on Rh (with 0.44 of a layer, against the measured 0.5), and the mean absolute error was 0.18 eV (20% of the mean size) in rev-vdW-DF2, 0.33 (37%) in r²SCAN+rVV10, 0.18 (21%) in optB88-vdW and 0.27 (30%) in RPBE. These are too few for a pass.", "A lower arrangement may exist. A fragment that is no step's reactant has seldom had such a start.", "Of 161 random states and tops on covered faces, a search twice as long from another seed found one lower by over 0.1 eV for 29 (18%), by 1.12 eV at most, and only a higher one for 25. It found one for 1 of the 2 that had none.", "In 14 random cases with no spin in the narrower cells, VASP's r²SCAN+rVV10 gave the saddles' heights over their two ends within 0.008 eV of this program's on average (1.0% of their mean size), and 0.04 eV at worst."], "outcome": "The top is a saddle that was converged on DFT's forces, with a negative curvature along its mode. DFT relaxations from its two sides gave the structures before and after it. Those could stop at 0.05 eV/Å, so either may be a shelf and no true minimum.", "top_above_the_reactants_eV": {"covered": {"rev-vdW-DF2": 1.77, "r²SCAN+rVV10": 1.85, "optB88-vdW": 1.87, "RPBE": 2.67, "range": "0.90 eV, 44% of their mean size (0.10 eV without RPBE)"}, "clean": {"rev-vdW-DF2": 0.81, "r²SCAN+rVV10": 0.76, "optB88-vdW": 0.89, "RPBE": 0.96}}, "top_above_the_free_molecule_eV": {"covered": {"rev-vdW-DF2": 1.63, "r²SCAN+rVV10": 1.7, "optB88-vdW": 1.67, "RPBE": 2.73, "range": "1.10 eV, 57% of their mean size (0.07 eV without RPBE)", "signs": "agree"}, "clean": {"rev-vdW-DF2": 0.61, "r²SCAN+rVV10": 0.56, "optB88-vdW": 0.63, "RPBE": 1.05}}, "top_above_the_products_eV": {"covered": {"rev-vdW-DF2": 0.76, "r²SCAN+rVV10": 0.84, "optB88-vdW": 0.77, "RPBE": 0.7, "range": "0.14 eV, 18% of their mean size (0.08 eV without RPBE)"}, "clean": {"rev-vdW-DF2": 1.54, "r²SCAN+rVV10": 1.73, "optB88-vdW": 1.6, "RPBE": 1.56}}, "reaction_energy_eV": {"covered": {"rev-vdW-DF2": 1.01, "r²SCAN+rVV10": 1.01, "optB88-vdW": 1.11, "RPBE": 1.97, "range": "0.96 eV, 75% of their mean size (0.10 eV without RPBE)", "signs": "agree"}, "clean": {"rev-vdW-DF2": -0.73, "r²SCAN+rVV10": -0.96, "optB88-vdW": -0.71, "RPBE": -0.6}}, "rise_of_the_top_from_the_clean_face_eV": {"rev-vdW-DF2": 1.02, "r²SCAN+rVV10": 1.14, "optB88-vdW": 1.04, "RPBE": 1.67, "range": "0.65 eV, 53% of their mean size (0.12 eV without RPBE)", "signs": "agree"}, "rates": {"about": "By transition-state theory, at kT/h over the highest in free energy of the top and the two sides, with no tunnelling, diffusion or count of equivalent paths. Where two fragments meet, a constant is per site, and is to be multiplied by both coverages. The adsorbate's atoms vibrate harmonically on a rigid slab, with imaginary modes and those under 50 cm⁻¹ raised to that, which understates the entropy of what is loosely bound. They leave out the layer's own vibrations and the entropy of its arrangements.", "°C": [200, 300, 400], "forward": {"rev-vdW-DF2_zero_point_change_to_the_top_eV": -0.05, "rev-vdW-DF2_prefactor_over_the_top_at_300_°C_per_s": "5.6e+10", "log10_rate_constant_per_s": {"rev-vdW-DF2": [-7.6, -4.4, -2.1], "r²SCAN+rVV10": [-8.4, -5.0, -2.7], "optB88-vdW": [-8.6, -5.3, -2.9], "RPBE": [-17.1, -12.3, -8.9], "range": [9.5, 7.9, 6.8], "range_without_RPBE": [1.0, 0.9, 0.8]}}, "backward": {"rev-vdW-DF2_zero_point_change_to_the_top_eV": -0.07, "rev-vdW-DF2_prefactor_over_the_top_at_300_°C_per_s": "1.5e+13", "log10_rate_constant_per_s": {"rev-vdW-DF2": [5.7, 7.1, 8.0], "r²SCAN+rVV10": [4.9, 6.4, 7.4], "optB88-vdW": [5.7, 7.0, 8.0], "RPBE": [6.4, 7.6, 8.5], "range": [1.5, 1.2, 1.1], "range_without_RPBE": [0.8, 0.7, 0.6]}}, "from_the_gas": {"about": "Of an ideal gas that is trapped at every collision, and then either leaves or takes this step, on 15 sites a nm². It assumes a free way to where the path begins, which may be a ready hole in the layer, so the real chance may be orders of magnitude lower.", "collisions_per_site_and_s_at_10_Pa": [14000.0, 13000.0, 12000.0], "log10_chance_per_collision_if_the_way_in_is_free": {"rev-vdW-DF2": [-19.7, -16.6, -14.3], "r²SCAN+rVV10": [-20.4, -17.2, -14.9], "optB88-vdW": [-20.1, -16.9, -14.6], "RPBE": [-31.4, -26.2, -22.5], "range": [11.7, 9.6, 8.2], "range_without_RPBE": [0.7, 0.6, 0.6]}}}, "in_rev-vdW-DF2": {"apart": {"SiH4*": "it lies clear of the slab", "H*": "H to 1 Ni and 1 Si", "SiH3*": "Si to 1 Si"}, "along_the_path": {"before": {"eV_against_the_top_on_the_structures_mesh": -0.61, "parting_Si1–H5_Å": 1.52, "bonded": "no bond to the slab"}, "top": {"eV_against_the_top_on_the_structures_mesh": 0.0, "parting_Si1–H5_Å": 1.81, "bonded": "Si to 1 Si; H to 1 Si"}, "after": {"eV_against_the_top_on_the_structures_mesh": -0.74, "parting_Si1–H5_Å": 2.64, "bonded": "Si to 1 Si; H to 1 Ni and 1 Si"}}, "at_the_top": {"bonds_to_the_slab_Å": {"Si1–Si(s)": [2.6], "H5–Si(s)": [1.66]}, "own_bonds_Å": {"Si1–H2": 1.49, "Si1–H3": 1.48, "Si1–H4": 1.49, "Si1–H5": 1.81}, "bader_charge_e": -0.1, "bader_charges_e": {"Si1": 2.36, "H2": -0.6, "H3": -0.61, "H4": -0.61, "H5": -0.63}, "work_function_eV": {"the_layer_alone": 5.79, "with_it": 5.31}, "wavenumbers_cm-1": "718i 92 106 146 250 399 553 685 756 881 895 1444 2171 2203 2242", "to_the_nearest_spectators_Å": ["H3–Cl(l) 2.75", "H2–Cl(l) 2.80", "H4–Cl(l) 2.94"], "structure_Å": "Si1 0.00 0.00 2.52; H2 -1.45 -0.30 2.63; H3 0.88 -1.14 2.86; H4 0.34 1.26 3.24; H5 0.87 0.64 1.07; Si(s) -0.15 -0.01 -0.07; Cl(l) 2.22 -3.40 2.05; Cl(l) -4.14 0.23 2.05; Cl(l) 1.87 3.48 2.09"}}, "notes_on_the_results": {"doubts": ["SiH3*, with the layer, moves an atom of the slab by about 1.03 Å, so it doesn't simply lie on the face as that was cut.", "The top, with the layer, moves an atom of the slab by about 1.1 Å, so it doesn't simply lie on the face as that was cut."]}, "run_times": ["a search for a fragment's layers with the learned potential PET-MAD (126 atoms): 3,204 s on 16 vCPUs (AMD EPYC).", "anneals by molecular dynamics, and relaxations with a learned potential, and not DFT (117 atoms): 28 s on one shared H100.", "relaxations with a learned potential, and not DFT (117 atoms): 1 s on one shared H100.", "rev-vdW-DF2 relaxation of a slab in our DFT code, 2 runs (117 atoms): 76 to 87 s each on 16 vCPUs (AMD EPYC).", "rev-vdW-DF2 single point on a slab in our DFT code, with a search for lower electronic states, 4 runs (117 to 122 atoms): 42 to 1,150 s each on 16 vCPUs (AMD EPYC, Intel Xeon).", "a search for a fragment's poses with the learned potential PET-MAD (113 atoms): 165 s on 16 vCPUs (AMD EPYC).", "a search for a step's saddles with the learned potential PET-MAD, 2 runs (113 to 122 atoms): 3,031 to 3,056 s each on 16 vCPUs (AMD EPYC).", "a search for a fragment's poses among spectators with the learned potential PET-MAD (122 atoms): 466 s on 16 vCPUs (AMD EPYC).", "rev-vdW-DF2 search for a saddle and its ends in our DFT code, with the learned potential PET-MAD choosing the steps (122 atoms): 2,715 s on 16 vCPUs (Intel Xeon).", "r²SCAN+rVV10 single point on a slab in our DFT code, with a search for lower electronic states, 2 runs (117 to 122 atoms): 245 to 636 s each on 16 vCPUs (AMD EPYC, Intel Xeon).", "optB88-vdW single point on a slab in our DFT code, with a search for lower electronic states, 2 runs (117 to 122 atoms): 77 to 124 s each on 16 vCPUs (AMD EPYC, Intel Xeon).", "RPBE single point on a slab in our DFT code, with a search for lower electronic states, 2 runs (117 to 122 atoms): 54 to 60 s each on 16 vCPUs (AMD EPYC).", "rev-vdW-DF2 force constants of an adsorbate by finite differences in our DFT code (122 atoms): 642 s on 16 vCPUs (AMD EPYC)."]}